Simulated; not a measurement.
{"formula": "Ca3In2N4", "space_group": "C2/c", "property": "band gap under pressure", "method": {"name": "r²SCAN, from cells of slightly less and more volume with the shape and atoms relaxed, at 0 K", "program": "dft", "known_error": "In our tests of r²SCAN on nine mostly stiff crystals without moments, the gap's dE/d ln V was on average 1.0 eV from the measured one and its dE/dP 7 meV per GPa, though a soft crystal's error per GPa can be many times that."}, "notes": ["The remaining notes are on the crystal's structure and ground state.", "The gap in r²SCAN is typically 20 to 30% too narrow, by our tests."], "caution": "Some of these results are doubtful; see the notes after them.", "structure": {"cell": {"a": 10.938, "b": 8.686, "c": 5.939, "beta": 90.38}, "sites": [["Ca", "4e", 0, 0.1117, 0.25], ["Ca", "8f", 0.111, 0.3677, 0.9501], ["In", "8f", 0.2005, 0.1203, 0.6151], ["N", "8f", 0.1083, 0.3362, 0.4903], ["N", "8f", 0.1496, 0.0946, 0.9608]], "relaxed_in": "r²SCAN", "starting_structure": "a calculated one from the Alexandria database"}, "values": {"gap_slope_with_pressure_meV_per_GPa": 36.4, "gap_slope_with_log_volume_eV": -3.53, "least_direct_gap_slope_with_log_volume_eV": -3.53, "hydrostatic_bulk_modulus_GPa": 97.0}, "ground_state": {"method": "r²SCAN", "program": "dft", "energy_above_hull_meV_per_atom": 91, "band_gap_eV": 1.34, "magnetic_order": "none"}, "notes_on_the_results": {"notes": ["With 2% less and more volume (steps of 0.02 in ln V), and the shape and atoms relaxed, the pressure changes by +2.03 and −1.85 GPa, which is a bulk modulus of 97.0 GPa. Each 1% of volume changes a by 0.30%, b by 0.30% and c by 0.40%, and the angles too.", "The r²SCAN gap changes by +72 meV when squeezed and by −69 meV when stretched, so dE/d ln V is −3.53 eV and dE/dP is 36.4 meV per GPa.", "The gap stays direct, so the least direct gap has nearly the same slope.", "Its elastic constants didn't settle whether the structure is mechanically stable, and these results are for it with its symmetry kept."]}, "run_times": {"this_property": ["r²SCAN relaxation in a fixed cell, 9 runs (18 atoms, 147 k-points): from 16 s (3 steps) to 62 s (5 steps) on 16 vCPUs (Intel Xeon), summing to 3.7 min.", "r²SCAN single point with band energies, 3 runs (18 atoms): from 11 s (36 k-points, bands at 58 k-points) to 15 s (32 k-points, bands at 50 k-points) on 16 vCPUs (Intel Xeon), summing to 41 s.", "Together these used 71 vCPU-minutes."]}}